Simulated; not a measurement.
{"formula": "BaCd2SbAs", "space_group": "P3m1", "property": "band gap", "method": {"name": "HSE06, without phonons or spin–orbit coupling, but for the values that name the coupling", "program": "dft", "known_error": "In our tests on 27 semiconductors to which it gave under 1 eV, HSE06 missed the measured gap by 0.2 eV on average."}, "notes": ["The change that spin–orbit coupling makes to the gap is from HSE06 made self-consistent with it.", "The gap with the coupling is the one to compare with measurement.", "In our tests on 16 gaps under 4 eV, HSE06 with the coupling was 0.2 eV narrower than measured on average, and it can be 1 eV narrower in an ionic crystal."], "caution": "Some of these results are doubtful; see the notes after them.", "values": {"band_gap_eV": 0.27, "gap_type": "direct", "valence_top_at": "Γ", "conduction_bottom_at": "Γ", "least_direct_gap_eV": 0.27, "band_gap_with_spin_orbit_eV": 0.06, "least_direct_gap_with_spin_orbit_eV": 0.06}, "structure": {"cell": {"a": 4.659, "c": 7.891}, "sites": [["Ba", "1a", 0, 0, 0], ["Cd", "1b", "1/3", "2/3", 0.3478], ["Cd", "1c", "2/3", "1/3", 0.6041], ["Sb", "1b", "1/3", "2/3", 0.7215], ["As", "1c", "2/3", "1/3", 0.2463]], "relaxed_in": "r²SCAN+rVV10", "starting_structure": "a calculated one from the Open Quantum Materials Database"}, "ground_state": {"method": "r²SCAN+rVV10", "program": "dft", "energy_above_hull_meV_per_atom": 16, "band_gap_eV": 0.0, "band_gap_with_spin_orbit_eV": 0.0, "magnetic_order": "none"}, "notes_on_the_results": {"notes": ["In so narrow a gap the coupling may have inverted the bands, which this calculation doesn't check.", "The remaining notes are on the crystal's structure and ground state.", "The ground state's bands, in r²SCAN+rVV10, touch or overlap only slightly, and that functional can close a real gap."]}, "run_times": {"this_property": ["HSE06 single point (5 atoms, 144 k-points): 18 s on 16 vCPUs (Intel Xeon).", "HSE06 single point with band energies, 3 runs (5 atoms, 144 k-points, bands at 4 k-points): 16 to 31 s each on 16 vCPUs, summing to 67 s.", "HSE06+SOC single point with band energies, 3 runs (5 atoms, 144 k-points): from 2.3 min (bands at 4 k-points) to 3.3 min (bands at 1 k-point) on 16 vCPUs, summing to 8.1 min.", "Together these used 2.5 vCPU-hours."]}}